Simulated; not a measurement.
{"formula": "TlAgFeBr4", "space_group": "I-4", "property": "relaxed structure and formation energy", "method": {"name": "r²SCAN+U+rVV10 (U = 2.5 eV on Fe)", "program": "our DFT code", "known_error": "On oxides and halides with a U in our tests, it missed measured formation enthalpies by 0.03 eV per atom and volumes by 2% on average. Its competing phases and elements may have used any of our builds. Put on one zero, their energies agreed within 0.13 meV per atom in nine of ten, but about one magnetic run in fifty ended in another state."}, "notes": ["A learned potential took the relaxation's first steps, and DFT finished it. No distortion of lower symmetry was looked for, except any that an order of spins or orbitals brings, so the crystal may be unstable against one.", "The values with spin–orbit coupling rest on a further run, with no atom moved and the spins started along c. All the others leave it out. In our tests on six compounds, our DFT code and VASP differed by 0.01 eV per atom on average in the coupling's effect on the formation energy.", "The hull is built from a list of measured and predicted phases of these elements, in the same method. Most of those were relaxed by a learned potential and then loosely by DFT, which in a few left the potential's cell as it was.", "The energies of the metals with a U, and of O₂, F₂ and Cl₂, each have a shift that is fitted to measured formation enthalpies.", "The formation energy is relative to hcp Tl, fcc Ag, Fe's fitted energy and solid Br₂.", "Our list of phases has no other structure of this formula, so none was compared.", "In our tests on five chlorides and bromides, the gap in r²SCAN with a U was up to 1.5 eV too narrow.", "r²SCAN+U+rVV10 can choose the wrong magnetic order, or give one to a crystal that really has none."], "caution": "Some of these results are doubtful; see the notes after them.", "structure": {"cell": {"a": 7.531, "c": 8.103}, "sites": [["Tl", "2a", 0, 0, 0], ["Ag", "2b", 0, 0, 0.5], ["Fe", "2c", 0, 0.5, 0.25], ["Br", "8g", 0.1903, 0.2514, 0.3483]], "relaxed_in": "r²SCAN+U+rVV10 (U = 2.5 eV on Fe)", "before_relaxation": {"source": "a calculated one from the Alexandria database", "space_group": "I-4", "cell": {"a": 7.354, "c": 9.887}, "sites": [["Tl", "2a", 0, 0, 0], ["Ag", "2b", 0, 0, 0.5], ["Fe", "2c", 0, 0.5, 0.25], ["Br", "8g", 0.1797, 0.2578, 0.3558]]}}, "values": {"formation_energy_eV_per_atom": -0.65, "energy_above_hull_meV_per_atom": 122, "band_gap_eV": 2.27, "gap_is_direct": false, "least_direct_gap_eV": 2.38, "density_g_per_cm3": 4.97, "volume_Å3_per_atom": 32.83, "magnetic_order": "ferromagnetic", "kind_of_order_is_decided_in_this_method": false, "net_moment_μB_per_formula_unit": 4.0, "formation_energy_with_spin_orbit_eV_per_atom": -0.622, "band_gap_with_spin_orbit_eV": 2.24, "dimensions_of_bonding": 3, "is_polar": false, "nearest_neighbours_Å": {"Fe–Br": 2.49, "Ag–Br": 2.67, "Tl–Br": 3.23}, "neighbours": {"Tl": "8 Br (4 at 3.23 and 4 at 3.69 Å)", "Ag": "4 Br at 2.67 Å [AgBr₄ tetrahedron, angles 102 to 125°]", "Fe": "4 Br at 2.49 Å [FeBr₄, with angles of 96 and 143°]", "Br": "1 Fe at 2.49 Å, 1 Ag at 2.67 Å (Fe–Br–Ag 112°) and 2 Tl at 3.23 and 3.69 Å"}, "lowest_mixture_of_other_formulas": [{"formula": "TlFeBr3", "space_group": "Pnma", "share_of_atoms": 0.714, "formation_energy_eV_per_atom": -0.907, "structure_is_from": "the Materials Project"}, {"formula": "AgBr", "space_group": "Fm-3m", "share_of_atoms": 0.286, "formation_energy_eV_per_atom": -0.436, "structure_is_from": "the Materials Project"}], "energy_above_that_mixture_meV_per_atom": 122}, "notes_on_the_results": {"notes": ["Another state ties with parallel spins, which are shown by convention.", "The lowest orders that were compared lie within 1 meV per magnetic atom of each other, so in this method the crystal would order only below about 10 K, if at all, unless other pairs of spins couple more strongly.", "The crystal's relaxation moved far from the starting structure.", "Through its 8 Br, Tl shares edges with 2 Ag and 4 Fe, and corners with 8 Tl and 4 Ag. Through its 4 Br, Ag shares edges with 2 Tl, and corners with 4 Tl and 4 Fe. Through its 4 Br, Fe shares edges with 4 Tl, and corners with 4 Ag.", "The magnetic order is undecided, since the lowest states are too close to rank with confidence.", "The gap depends on the order: in r²SCAN+U+rVV10 and on the same k-points, another state, with opposed spins and no net moment, has a gap that is 0.10 eV wider.", "Occupations of the d shells' natural orbitals, out of 1 for each spin, with U = 2.5 eV on Fe: Fe, majority 1.00 × 3, 0.99 × 2 and minority 0.99, 0.12, 0.06 × 2, 0.04.", "The electrons with a U may settle in several states, and this is the lowest that a search found in this cell.", "The band gap runs from the top of the valence bands at Γ in the majority spin to the bottom of the conduction bands at the zone-boundary point k = (0, 0, 1) in the other. The least direct gap within one spin lies at the zone-boundary point k = (0.5, 0, 0.5). Here k is in the reciprocal axes of the conventional cell."]}, "run_times": {"relaxation_and_ground_state": ["The learned potential PET-OMat, first guess at the structure, which DFT may not use (7 atoms): 9 s on 4 vCPUs (AMD EPYC).", "Our DFT code, r²SCAN+U+rVV10 single point, 11 runs (spin-polarised): from 9 s (7 atoms, 4×4×4 k-mesh) to 32 s (14 atoms, 32 k-points, light settings) on 4 vCPUs, summing to 3.4 min.", "Our DFT code, r²SCAN+U+rVV10 single point (14 atoms, 32 k-points, spin-polarised, light settings): 15 s on 16 vCPUs (Intel Xeon).", "Our DFT code, r²SCAN+U+rVV10 search for the lowest filling of the orbitals, 2 runs (7 atoms, spin-polarised, light settings): 24 s (16 k-points) and 37 s (2×2×2 k-mesh) on 4 vCPUs (Intel Xeon).", "Our DFT code, r²SCAN+U+rVV10 relaxation, 4 runs (spin-polarised): from 7 s (7 atoms, 192 k-points, 2 steps) to 46 s (7 atoms, 4×4×4 k-mesh, 9 steps) on 16 vCPUs, summing to 83 s.", "Our DFT code, r²SCAN+U+rVV10 single point (7 atoms, 3×3×3 k-mesh, light settings): 24 s on 4 vCPUs (Intel Xeon).", "Our DFT code, r²SCAN+U+rVV10 single point with band energies, 2 runs (7 atoms, 192 k-points, spin-polarised): 6 s (bands at 42 k-points) and 11 s (bands at 23 k-points) on 16 vCPUs.", "Our DFT code, r²SCAN+U+rVV10 single point with band energies (7 atoms, 3×3×3 k-mesh, bands at 14 k-points, spin-polarised): 22 s on 4 vCPUs (Intel Xeon).", "Our DFT code, r²SCAN+U+rVV10+SOC single point with band energies (7 atoms, 3×3×3 k-mesh, bands at 14 k-points): 6 s on 16 vCPUs (AMD EPYC).", "Together these used 54 vCPU-minutes."]}}